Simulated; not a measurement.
{"formula": "RbCeTeS", "space_group": "R3m", "property": "magnetic ground state among collinear orders", "method": {"name": "r²SCAN+rVV10", "program": "dft", "known_error": "On compounds of Ce, Yb and the actinides in our tests, it told rightly whether a magnet has a net moment or is an antiferromagnet in 29 of 41, and gave moments to 30 of 43 that have no magnetic order. Its competing phases and elements may have used any of our builds. Put on one zero, their energies agreed within 0.13 meV per atom in nine of ten, but about one magnetic run in fifty ended in another state."}, "notes": ["The moments are spins alone, and a site's is that within a sphere whose radius is about 0.4 of its atom's shortest bond.", "The values with spin–orbit coupling rest on a further run, with no atom moved and the spins started along c. All the others leave it out. A small change in Ce's spin doesn't show that the coupling matters little.", "r²SCAN leaves the 4f electron of trivalent Ce at the Fermi level, which can make an insulator a metal. A partly filled 4f shell has several states in r²SCAN, and a calculation can end in one that is up to 0.1 eV per atom above the lowest.", "The nearest spins form triangles, whose three spins can't all be opposed. So a non-collinear order, which this search leaves out, may be lower.", "The moment on Ce is the spin alone, without the orbital moment, which opposes the spin and is usually larger."], "caution": "Some of these results are doubtful; see the notes after them.", "values": {"magnetic_order": "antiferromagnetic", "kind_of_order_is_decided_in_this_method": false, "net_moment_μB_per_formula_unit": 0.0, "site_moments_μB": {"Ce": [1.01, -1.01]}, "with_spin_orbit": {"sizes_of_spin_moments_μB": {"Ce": 1.0}}, "without_it_on_the_same_k_points": {"sizes_of_spin_moments_μB": {"Ce": 1.01}}, "list_of_orders": [{"order": "the ground state's order (spins opposed in 2/3 of the Ce–Ce pairs at 4.44 Å and 1/3 at 8.45 Å)", "energy_meV_per_magnetic_atom": -0.4}, {"order": "spins opposed in 2/3 of the Ce–Ce pairs at 4.44 Å and 2/3 at 8.45 Å", "energy_meV_per_magnetic_atom": -0.4}, {"order": "parallel spins", "energy_meV_per_magnetic_atom": 0}, {"order": "spins opposed in none of the Ce–Ce pairs at 4.44 Å and all at 8.45 Å", "energy_meV_per_magnetic_atom": 0.0}]}, "structure": {"cell": {"a": 4.436, "c": 24.146}, "sites": [["Rb", "3a", 0, 0, 0], ["Ce", "3a", 0, 0, 0.4847], ["Te", "3a", 0, 0, 0.2298], ["S", "3a", 0, 0, 0.7609]], "relaxed_in": "r²SCAN+rVV10", "starting_structure": "a calculated one from the Open Quantum Materials Database"}, "ground_state": {"method": "r²SCAN+rVV10", "program": "dft", "energy_above_hull_meV_per_atom": 28}, "notes_on_the_results": {"notes": ["By their coarse meshes of k-points, the list's energies can be several meV off.", "The lowest orders that were compared lie within 1 meV per magnetic atom of each other, so in this method the crystal would order only below about 10 K, if at all, unless other pairs of spins couple more strongly.", "The magnetic order is undecided, since the lowest states are too close to rank with confidence. One of them has a net moment of 1.0 μB per formula unit, and the values are for another. Spins are opposed in 2/3 of the Ce–Ce pairs at 4.44 Å. The spins form alternating (101) layers, 3.8 Å apart.", "This is the lowest state found from five collinear starts. The list's distances and energies, per Ce, are from rougher runs with fewer k-points, on the structure relaxed from parallel spins. With the full k-points, and relaxed only where that promised a gain, this state lies 0.5 meV per Ce below parallel spins. Relaxing this order promised next to no gain, so its structure is the one to which the parallel start relaxed. The gap depends on the order: in r²SCAN+rVV10 and on the same k-points, another state, with a net moment of 1.0 μB per formula unit, has a gap that is 0.06 eV narrower. The list leaves out the state without moments, which lies at +646.", "Beside the open 4f shell of trivalent Ce, the gap in r²SCAN+rVV10 usually opens at the 4f levels, and one of this size was typically a third of HSE06's in our tests."]}}